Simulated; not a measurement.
{"formula": "V4GaSnC2", "space_group": "P-6m2", "property": "magnetic moments under pressure", "method": {"name": "r²SCAN, from cells of slightly less and more volume with the shape and atoms relaxed, at 0 K", "program": "dft", "known_error": "In our tests of r²SCAN on three strongly magnetic metals, the net moment's fall with pressure was within 12% of the measured one in two of them, but three times too small in YFe₂, and in 29 crystals whose d ln m/d ln V was 1 or more, another meta-GGA found no magnetic order in half, and typically differed by a factor of two in the rest."}, "notes": ["The values leave out spin–orbit coupling.", "The remaining notes are on the crystal's structure and ground state.", "r²SCAN puts grey tin, the reference for Sn, about 0.1 eV per atom too far below white tin, the metal (against the real difference in Mehl et al., arXiv:2010.07168). So a metal's formation energy can be about 0.1 eV too high for each Sn atom, as our fit to measured intermetallics also finds, with a wide scatter. That changes its energy above the hull only where elemental Sn is a competing phase."], "caution": "The crystal's structure or ground state is in some doubt; see the notes after the results.", "values": {"log_moment_slope_with_log_volume": 26.4, "hydrostatic_bulk_modulus_GPa": 164}, "structure": {"cell": {"a": 3.005, "c": 12.846}, "sites": [["V", "2g", 0, 0, 0.3249], ["V", "2h", "1/3", "2/3", 0.1604], ["Ga", "1a", 0, 0, 0], ["Sn", "1d", "1/3", "2/3", 0.5], ["C", "2i", "2/3", "1/3", 0.2428]], "relaxed_in": "r²SCAN", "starting_structure": "a calculated one, made by putting other elements into a structure from the Materials Project or the Crystallography Open Database and relaxing it with the learned potential PET-OMat"}, "ground_state": {"method": "r²SCAN", "program": "dft", "energy_above_hull_meV_per_atom": 46, "magnetic_order": "antiferromagnetic", "kind_of_order_is_decided_in_this_method": false}, "notes_on_the_results": {"notes": ["With 2% less and more volume (steps of 0.02 in ln V), and the shape and atoms relaxed, in the same magnetic order, the pressure changes by +3.48 and −3.07 GPa, which is a bulk modulus of 164 GPa. Each 1% of volume changes a by 0.32% and c by 0.36%.", "The integral of the spin density's size, which is 0.14 μB per atom, changes by −56.36% when squeezed and by +49.28% when stretched, so d ln m/d ln V is 26.41.", "The remaining notes are on the crystal's structure and ground state.", "The magnetic order is undecided, since the lowest states are too close to rank with confidence. DFT often gives a metal weak moments that the real one lacks, so this one's may not be real."]}, "run_times": {"this_property": ["r²SCAN relaxation in a fixed cell, 7 runs (16 atoms, 462 k-points, spin-polarised): from 69 s (2 steps) to 2.5 min (4 steps) on 16 vCPUs (Intel Xeon), summing to 12 min."]}}